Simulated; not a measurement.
{"material": "amorphous Hf₆₂Si₃₈ oxide", "nominal_atomic_percent": {"Hf": 20.67, "O": 66.67, "Si": 12.67}, "how_its_cells_were_made": "The learned potential PET-MAD-S 1.6 cooled 6 melts of about 102 atoms (starting temperature 4100 to 4500 K) at 90 to 99 K/ps, with its pressure corrected to DFT's, to 45% of their starting temperature, and then to 300 K in a few ps. VASP, in r²SCAN+rVV10 without spin, then relaxed each glass's atoms and volume at 0 K. Springs kept the hot anions from pairing. So fast a quench leaves more disorder than a real glass has, and the composition may really crystallise or unmix.", "cell": "Number 6 of 6. One cell's values scatter about the glass's.", "atoms_in_the_cell": {"Hf": 21, "O": 68, "Si": 13}, "structure": {"method": "A learned potential's quench, last relaxed in r²SCAN+rVV10 by our DFT code.", "cubic_cell_side_angstrom": 10.738, "positions_angstrom": {"Hf": [[1.34, 1.45, 8.4], [9.6, 3.65, 10.15], [6.5, 5.67, 6.48], [2.35, 10.67, 1.21], [9.47, 7.0, 10.01], [3.16, 9.53, 9.21], [8.96, 1.1, 7.2], [9.88, 7.98, 6.87], [3.32, 4.07, 10.67], [6.84, 2.65, 8.96], [0.9, 5.72, 1.57], [7.73, 1.59, 1.8], [9.94, 0.15, 4.51], [6.65, 2.45, 5.13], [9.68, 9.31, 1.74], [6.83, 8.58, 8.27], [4.04, 3.18, 7.65], [0.81, 5.25, 8.2], [1.05, 8.25, 3.68], [6.33, 5.46, 10.06], [1.71, 2.17, 5.11]], "O": [[8.78, 2.16, 9.07], [5.24, 1.6, 8.13], [1.02, 8.32, 5.84], [1.49, 4.11, 5.75], [9.63, 5.23, 8.89], [7.49, 2.5, 7.0], [3.69, 0.65, 2.42], [5.39, 6.83, 8.06], [10.0, 4.27, 4.49], [3.99, 3.19, 1.54], [9.56, 9.93, 6.33], [0.08, 1.59, 6.42], [8.79, 0.23, 2.77], [4.27, 5.99, 10.15], [5.04, 3.74, 9.56], [1.53, 10.62, 4.95], [5.36, 6.96, 5.38], [3.51, 8.92, 5.79], [2.01, 10.2, 7.56], [6.12, 9.27, 6.36], [2.7, 8.63, 0.33], [3.33, 2.56, 4.07], [5.27, 3.88, 6.21], [2.9, 6.19, 1.57], [6.46, 9.33, 10.07], [2.69, 1.94, 6.87], [0.74, 10.06, 2.3], [7.1, 7.97, 3.0], [7.46, 4.57, 5.07], [4.79, 9.9, 8.14], [8.58, 7.69, 1.07], [2.76, 2.7, 9.33], [5.86, 2.04, 3.1], [10.53, 8.88, 10.55], [10.32, 0.3, 8.72], [0.26, 7.56, 1.96], [9.86, 8.94, 3.89], [5.19, 9.33, 3.95], [7.54, 6.95, 9.52], [1.42, 1.71, 1.14], [4.95, 8.07, 1.55], [7.23, 0.02, 7.86], [1.89, 0.18, 9.92], [1.51, 5.1, 10.29], [8.9, 8.9, 8.7], [9.88, 5.45, 0.59], [6.34, 10.28, 1.75], [2.82, 8.52, 2.86], [8.59, 5.84, 3.03], [10.66, 6.0, 6.35], [0.25, 1.78, 3.6], [4.27, 10.6, 10.7], [1.04, 6.17, 3.92], [7.98, 7.2, 6.83], [6.56, 1.32, 0.04], [8.36, 1.21, 5.16], [0.16, 7.25, 8.48], [0.37, 3.26, 8.67], [6.91, 4.67, 8.21], [7.59, 3.85, 10.56], [2.88, 7.67, 8.5], [3.11, 5.14, 7.95], [9.66, 2.46, 1.22], [5.49, 0.96, 5.77], [8.88, 10.63, 0.26], [8.05, 3.11, 3.15], [0.89, 3.92, 2.31], [6.62, 5.89, 1.26]], "Si": [[4.23, 2.12, 2.77], [2.07, 9.56, 6.09], [3.36, 7.74, 1.54], [9.66, 9.99, 9.73], [5.04, 8.54, 5.36], [0.35, 2.42, 2.08], [8.54, 4.47, 3.86], [5.87, 8.93, 2.58], [5.86, 10.55, 0.16], [0.47, 5.17, 5.06], [3.88, 6.45, 8.61], [7.67, 6.77, 2.06], [5.7, 0.19, 7.19]]}}, "density": {"method": "The volume that VASP's r²SCAN+rVV10 gave after the learned potential's quench.", "known_error": "It was 4% from the measured density (root mean square) in 45 oxide glasses and dense films.", "g_per_cm3": 6.97}, "thermal_conductivity": {"method": "Calculated by the harmonic theory of Allen and Feldman, in r²SCAN+rVV10 without spin, by our plane-wave PAW DFT code. That relaxed the cell's atoms again at its volume, to 0.003 eV/Å, and found its force constants by perturbation theory, at 500 eV and Γ. They were interpolated to 4×4×4 wavevectors, with the long-ranged forces of the Born charges. A mode's diffusivity sums its couplings to the others by the heat flux, and we gave that sum's delta function a Gaussian's standard deviation of 1.3 meV, which is four spacings of the lower half of the modes. The modes have Bose–Einstein statistics, and the structure is frozen at every temperature. Anharmonicity, the long free paths of sound waves, any electrons' heat and a film's interfaces are left out.", "known_error": "It usually reads low, and it failed its check on films. For about 55 bulk oxide glasses at room temperature, it gave a median 0.8 of the measured value, and 0.65 to 1.1 for eight in ten. About a quarter of those were measured as diffusivities, which we multiplied by our own heat capacities. For 19 oxide and nitride films the median was 0.8 too, but that range was 0.5 to 1.6, and it predicted the changes between one laboratory's films no better than assuming none. In–Zn and In–Ga–Zn oxides read 0.45 to 0.75, and no oxide of Hf or Zr could be checked. Other temperatures are nearly unchecked, and the cold values can be much lower still, as Si₃N₄'s was at 100 K.", "at_300_k_w_per_m_k": 0.717, "along_x_y_and_z_at_300_k_w_per_m_k": [0.697, 0.727, 0.726], "by_temperature_w_per_m_k": {"100 K": 0.338, "150 K": 0.477, "200 K": 0.582, "250 K": 0.66, "300 K": 0.717, "400 K": 0.792, "500 K": 0.837, "600 K": 0.865}}, "dielectric_response": {"method": "Perturbation theory in r²SCAN+rVV10 by our DFT code, on a shifted 2×2×2 mesh, with the ions' part from the harmonic modes at Γ. One soft mode can dominate that part in a cell.", "known_error": "These weren't themselves checked against measurements. In 356 oxide cells both constants were a median 2% above those of a method in VASP, whose static constant erred by about 25% against measured oxides. That one was 1.6 to 1.8 times too high for five of nine films with much La or Zr, and only 0.4 to 0.6 of the four highest measured constants, those of Nb₂O₅, SrTa₂O₆, LaLuO₃ and a bismuth borate.", "electronic_dielectric_constant": 3.64, "static_dielectric_constant": 14.8, "mean_born_charges_e": {"Hf": 4.82, "O": -2.17, "Si": 3.57}}, "run_times": ["r²SCAN+rVV10 relaxation, perturbation theory with a field and Allen–Feldman sums in our DFT code (102 atoms): 688 s on 16 vCPUs (AMD EPYC)."]}